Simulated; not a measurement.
{"formula": "Sc6Ru5Si", "space_group": "Cmmm", "property": "phonon-limited electrical resistivity", "method": {"name": "Harmonic phonons and their coupling to the electrons by linear response in r²SCAN, without spin–orbit coupling, and then the Boltzmann equation, whose result our own script scales to the converged plasma energy", "program": "dft", "known_error": "In our tests it gave 0.35 to 1.6 times the measured resistivities of 37 compounds, and typically 0.85 times."}, "notes": ["The mesh of phonons stands for a supercell 12 Å wide. The electrons' smearing of 0.4 eV, with which the phonons were calculated, can hide a weak charge-density wave. For the sums over the Fermi surface, the phonons and their coupling were interpolated onto a much denser mesh.", "The resistivity that is given without an axis is the inverse of the conductivity's mean over directions, the mean free path is a mean too, and the plasma energy a root mean square.", "The mean free path isn't scaled to the converged plasma energy, and its convergence with the mesh for the Fermi surface wasn't checked. With an eighth of the points on the mesh for the Fermi surface, the resistivity comes out within 1%, and the wire's differs by under 1%. The full mesh's density of states is within 3% of the converged one. The phonons' own mesh wasn't refined. At q = (0, 0, 0.5), q = (0, 1, 0), q = (0.5, 0.5, 0) and q = (0.5, 0.5, 0.5) in the reciprocal axes of the cell that is given, where a distortion would double the primitive cell, the phonons are merely interpolated, so an instability there could be missed.", "In our tests on 20 superconductors, λ in r²SCAN was typically 1.5 times the value inferred from experiment."], "values": {"resistivity_300K_microohm_cm": 13, "resistivity_by_axis_300K_microohm_cm": {"a": 14, "b": 17, "c": 9.1}, "resistivity_rise_300K_percent_per_K": 0.37, "resistivity_77K_microohm_cm": 1.8, "resistivity_of_8nm_wire_along_best_of_three_axes_300K_microohm_cm": 16, "current_weighted_mean_free_path_300K_nm": 13, "drude_lifetime_300K_fs": 19, "electronic_thermal_conductivity_by_wiedemann_franz_300K_W_per_m_K": 58, "plasma_energy_eV": 4.5, "plasma_energy_by_axis_eV": {"a": 4.3, "b": 4.0, "c": 5.1}, "root_mean_square_fermi_speed_1e6_m_per_s": 0.51, "states_of_both_spins_at_fermi_level_per_eV_per_atom": 0.49, "electron_phonon_coupling_lambda": 0.23, "transport_electron_phonon_coupling": 0.23, "phonon_energy_below_which_half_of_the_transport_coupling_lies_meV": 18, "phonon_energy_below_which_half_of_the_resistivity_at_77K_lies_meV": 14}, "structure": {"cell": {"a": 4.504, "b": 13.566, "c": 6.463}, "sites": [["Sc", "4k", 0, 0, 0.2397], ["Sc", "8n", 0, 0.3298, 0.246], ["Ru", "2b", 0.5, 0, 0], ["Ru", "4i", 0, 0.1661, 0], ["Ru", "4j", 0, 0.1631, 0.5], ["Si", "2c", 0.5, 0, 0.5]], "relaxed_in": "r²SCAN", "starting_structure": "a calculated one from the Alexandria database"}, "ground_state": {"method": "r²SCAN", "program": "dft", "energy_above_hull_meV_per_atom": 32, "magnetic_order": "none"}, "notes_on_the_results": {"notes": ["In μΩ cm, the resistivity is 1207 times the transport coupling, λ_tr, over the square of the plasma energy in eV, times 0.94 for how fully 300 K excites the phonons, and times 0.98 for the rest: the current favours the states that scatter least, and the bands change within kT of the Fermi level. The rise with temperature and the value at 77 K are by Ziman's formula, which at 77 K lay 10 to 80% above the full Boltzmann equation in our tests.", "The wire is a square one along c, the best of three directions at right angles, whose walls scatter every electron diffusely. Wires in other directions may differ: in our two tests on cubic metals, they gave up to 7% more in NiAl, and about twice as much in ReO₃."]}, "run_times": {"this_property": ["r²SCAN single point, 2 runs (12 atoms): 8 s (48 k-points) and 38 s (432 k-points) on 4 vCPUs (Intel Xeon).", "r²SCAN relaxation, 2 runs (12 atoms, 4 steps): 12 s (192 k-points) and 23 s (432 k-points) on 16 vCPUs.", "r²SCAN DFPT electron–phonon coupling with its ground state, Boltzmann resistivity and Eliashberg equations (12 atoms, 162 k-points, 6-point q-mesh, 3,072-point fine k- and q-mesh): 57 min on 60 vCPUs (Intel Xeon).", "Together these used 57 vCPU-hours."]}}